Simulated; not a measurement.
{"material": "amorphous SiO₂/largely crystalline HfO₂ with an oxide layer of 75% Ti and 25% Ge", "family": "dipole layers between amorphous silica and largely crystalline hafnia", "design": {"dopant": "Ti", "codopant": "Ge", "share": 25}, "added_cations_1e14_per_cm2": {"Ge": 1.81, "Ti": 5.44}, "method": "Learned potentials made this structure. NEP89 quenched the two films, and PET-MAD relaxed them, and then, with every mass set to 25 u, melted the middle of the stack at 5000 K, held it at 3200 K for 4.5 ps, cooled it to 1400 K in 9 ps and then to 100 K, and relaxed it. r²SCAN at 500 eV (PAW, Γ point, dipole correction) then relaxed it for up to 12 steps, towards 0.12 eV/Å. Atoms tagged 0 stayed where the potentials put them, and those tagged 2 moved as one body. The undoped stacks' and crystalline oxides' values were calculated beforehand in the DFT code, with the same PAW files. A threshold shift is the vacuum step of a blank, which is the same stack with a layer of HfO₂, less this stack's.", "check_against_measurements": "This method missed its check: for six elements, differences between mean shifts were 0.32 V off, where 0.25 was allowed and predicting no change gives 0.44. That supports a large change's direction, and not its size. The other quantities are unchecked. No measured shift was compared for Ge. Measured with Ti alone, in other stacks: about +0.25 V for 1 nm of its oxide (Maeng et al., Applied Physics Letters 96, 082905, 2010).", "limits": "There is no silicon channel, gate metal or fixed charge, and the layer was put at the interface by hand. The potentials have no explicit long-range electrostatics. PET-MAD's energies favour large dipoles more than r²SCAN's do, so it probably exaggerates differences between layers. The slab's free faces can set its gap. The melt's height is fixed by an assumed volume for each oxide, which the added thickness mostly repeats.", "note": "This is one small glass. Its step scatters from glass to glass by 0.6 to 1.2 V, depending on the layer, so only the mean of many is a prediction. A state's shares are as the DFT code divides it among the atoms, and another division would give other shares.", "zero_of_the_shifts": "The blank only adds HfO₂ to HfO₂, which should shift nothing, yet its vacuum step lies 0.26 ± 0.05 V from that of the stack with no layer, for an unknown cause. So the zero of these shifts is unsure by about that much, and those from the blank were mostly more negative than the measured ones. This layer's mean shift is negative from the blank and positive from the stack with no layer, so the calculation doesn't show which way it moves a threshold.", "threshold_shift_of_all_cells_V": {"mean": -0.078, "standard_error": 0.054, "cells": 124, "mean_from_the_stack_with_no_layer": 0.187}, "r2SCAN": {"vacuum_step_hafnia_less_silica_eV": -1.114, "slab_gap_eV": 2.727, "highest_filled_state_shares": {"O": 0.94, "Si": 0.0, "Hf": 0.06, "Ti": 0.01, "Ge": 0.0}, "lowest_empty_state_shares": {"O": 0.19, "Si": 0.01, "Hf": 0.02, "Ti": 0.77, "Ge": 0.01}, "threshold_shift_V": -0.889, "largest_force_left_eV_per_angstrom": 0.102, "dopants": {"Ge": {"effective_coordination_number": 3.96, "oxygen_bond_angstrom": 1.763, "share_of_its_oxygens_on_Si": 0.5, "share_of_its_oxygens_on_Hf": 0.25}, "Ti": {"effective_coordination_number": 4.34, "oxygen_bond_angstrom": 1.876, "share_of_its_oxygens_on_Si": 0.36, "share_of_its_oxygens_on_Hf": 0.56}}, "Si_O_Si_bridges": 41, "oxygens_on_one_Si": 14, "O_O_bonds": 0}, "structure_from_the_learned_potentials": {"cell_angstrom": [10.5, 10.5, 30.0], "elements": "O O Si O Si Si Si O O O O Si O O O O O O O Si O Si O Si O Si Si O O Si O Si O O O O O Si O O Si O Si Si O O Si O O O O Si Si O O O Si O Si O O O O O O O O Si O Si Si O Hf O O Hf O Hf O O Hf O Hf O O O O O Hf Hf O O Hf O O O O Hf O O Hf O O O O O O O Hf Hf O O O O Hf O Hf O Hf Hf O O Hf Hf Hf O O Hf O O Hf O Hf O O O O Hf O Hf O O O O Ti O O O O Ge Ti O O O O O O Ge O O O O Ti O Ti Ti O Ti", "tags": "011100011011011010010101011011011011110001000101111110110001100010011101221111111222212112211211212112111122122121222221122211212222211122112121111111111111111111111111", "positions_angstrom": [[1.367, 3.552, 9.437], [2.944, 3.424, 12.096], [6.943, 4.759, 10.018], [6.333, 0.946, 14.455], [2.68, 0.043, 7.642], [1.785, 3.06, 7.941], [7.221, 2.867, 6.326], [4.541, 10.499, 12.695], [8.735, 8.941, 11.199], [1.906, 1.447, 7.874], [5.446, 2.448, 12.465], [4.406, 8.882, 12.626], [5.672, 4.278, 9.029], [3.182, 1.276, 18.644], [5.878, 8.373, 13.167], [3.459, 10.0, 8.988], [4.746, 1.583, 20.656], [0.466, 3.497, 7.016], [2.461, 7.602, 8.968], [10.109, 1.337, 11.691], [6.526, 1.433, 5.925], [1.928, 7.644, 14.245], [8.234, 2.994, 7.678], [7.962, 10.288, 10.738], [9.153, 5.465, 6.948], [6.943, 8.246, 14.402], [8.682, 3.845, 12.355], [6.089, 9.77, 7.159], [9.061, 0.968, 10.49], [5.853, 0.932, 12.891], [8.081, 5.749, 9.267], [10.35, 9.001, 11.214], [4.821, 4.416, 14.165], [5.876, 3.805, 6.539], [9.214, 2.948, 18.461], [0.278, 7.513, 11.662], [5.972, 5.196, 11.351], [1.698, 3.575, 11.034], [10.291, 7.312, 8.261], [7.688, 7.738, 7.736], [4.943, 3.433, 7.85], [1.159, 1.988, 16.774], [8.811, 6.591, 8.069], [9.366, 3.856, 6.796], [3.839, 0.305, 6.494], [3.972, 8.43, 11.128], [5.399, 0.698, 6.891], [6.632, 9.227, 15.709], [9.663, 5.131, 12.557], [6.72, 6.835, 15.145], [3.229, 8.332, 13.571], [0.496, 6.025, 12.26], [5.167, 4.112, 15.842], [5.242, 8.067, 8.949], [7.987, 3.772, 10.85], [0.89, 2.227, 11.402], [3.756, 8.474, 9.52], [8.5, 3.417, 5.406], [6.584, 8.789, 8.326], [9.469, 3.042, 15.943], [1.281, 5.125, 11.211], [1.533, 9.385, 7.346], [3.312, 3.668, 7.639], [7.314, 9.8, 9.375], [9.282, 2.362, 12.682], [0.505, 9.265, 9.738], [5.182, 1.82, 8.081], [9.782, 8.941, 14.928], [7.502, 4.117, 13.434], [6.454, 0.334, 15.972], [1.046, 8.33, 8.524], [0.165, 10.35, 12.128], [8.356, 9.622, 23.059], [4.858, 0.558, 24.586], [6.563, 3.994, 18.808], [1.495, 0.003, 19.096], [9.122, 8.216, 18.815], [3.096, 1.176, 16.457], [8.149, 6.709, 20.984], [3.198, 4.108, 18.974], [9.931, 2.942, 20.398], [10.103, 5.49, 22.778], [1.351, 4.371, 23.063], [3.106, 0.234, 22.775], [3.104, 5.482, 22.768], [9.87, 0.018, 15.374], [10.106, 0.24, 22.767], [6.32, 6.764, 18.61], [1.574, 5.5, 19.12], [6.605, 6.958, 24.16], [1.353, 0.556, 24.588], [1.486, 6.793, 20.748], [4.954, 0.121, 19.265], [1.351, 2.999, 24.537], [3.3, 6.648, 18.766], [1.51, 3.762, 14.612], [4.85, 3.0, 24.541], [4.935, 5.3, 19.216], [3.103, 2.956, 22.581], [10.062, 5.823, 19.341], [6.68, 2.76, 20.482], [8.352, 5.81, 24.594], [3.242, 9.251, 19.002], [7.797, 0.828, 16.794], [1.298, 4.094, 20.776], [1.217, 1.647, 20.22], [10.104, 8.213, 22.58], [6.604, 8.211, 22.576], [6.636, 7.862, 20.454], [10.105, 6.96, 24.165], [4.854, 5.809, 24.582], [4.886, 9.35, 20.929], [10.106, 2.964, 22.58], [8.312, 3.981, 20.98], [3.105, 6.955, 24.156], [3.104, 8.208, 22.572], [10.106, 1.707, 24.161], [6.606, 0.239, 22.769], [6.605, 1.705, 24.165], [3.038, 2.704, 20.39], [8.608, 1.438, 20.628], [8.356, 0.557, 24.587], [1.354, 9.622, 23.058], [3.105, 1.705, 24.165], [9.881, 7.466, 20.608], [4.95, 4.08, 20.888], [8.354, 8.252, 24.533], [3.165, 7.914, 20.529], [4.854, 8.25, 24.53], [8.356, 2.998, 24.535], [4.854, 4.367, 23.062], [6.605, 5.486, 22.771], [8.355, 4.374, 23.065], [6.663, 1.25, 19.122], [6.559, 9.307, 18.941], [0.883, 4.93, 17.213], [1.357, 8.25, 24.531], [4.856, 9.621, 23.059], [2.136, 9.927, 16.922], [8.25, 10.44, 19.281], [1.357, 5.809, 24.589], [8.446, 5.566, 17.19], [6.6, 2.96, 22.584], [1.345, 9.402, 20.768], [2.68, 8.117, 17.295], [4.893, 6.741, 20.725], [1.078, 7.486, 18.111], [4.52, 8.132, 16.854], [8.352, 9.302, 20.936], [5.914, 4.126, 12.759], [3.048, 3.1, 13.959], [6.612, 3.495, 16.117], [6.966, 0.337, 11.884], [1.445, 6.268, 13.543], [4.98, 5.412, 16.817], [3.882, 3.123, 16.007], [2.303, 7.269, 15.75], [0.66, 3.606, 16.153], [0.677, 8.664, 14.172], [9.645, 7.924, 16.163], [5.078, 0.549, 16.844], [2.904, 1.405, 14.442], [9.646, 1.236, 16.666], [8.467, 8.645, 13.977], [7.96, 3.904, 17.419], [9.756, 6.922, 17.688], [10.082, 0.251, 18.278], [5.906, 7.091, 16.831]]}, "structure_after_r2SCAN": {"cell_angstrom": [10.5, 10.5, 30.0], "elements": "O O Si O Si Si Si O O O O Si O O O O O O O Si O Si O Si O Si Si O O Si O Si O O O O O Si O O Si O Si Si O O Si O O O O Si Si O O O Si O Si O O O O O O O O Si O Si Si O Hf O O Hf O Hf O O Hf O Hf O O O O O Hf Hf O O Hf O O O O Hf O O Hf O O O O O O O Hf Hf O O O O Hf O Hf O Hf Hf O O Hf Hf Hf O O Hf O O Hf O Hf O O O O Hf O Hf O O O O Ti O O O O Ge Ti O O O O O O Ge O O O O Ti O Ti Ti O Ti", "tags": "011100011011011010010101011011011011110001000101111110110001100010011101221111111222212112211211212112111122122121222221122211212222211122112121111111111111111111111111", "positions_angstrom": [[1.367, 3.552, 9.437], [2.825, 3.597, 12.056], [6.915, 4.796, 10.024], [6.051, 1.044, 14.33], [2.68, 0.043, 7.642], [1.785, 3.06, 7.941], [7.221, 2.867, 6.326], [4.32, 10.595, 12.548], [8.67, 9.042, 11.225], [1.906, 1.447, 7.874], [5.306, 2.525, 12.26], [4.186, 8.98, 12.583], [5.672, 4.278, 9.029], [2.81, 1.366, 18.473], [5.632, 8.445, 13.105], [3.459, 10.0, 8.988], [4.348, 1.656, 20.493], [0.466, 3.497, 7.016], [2.461, 7.602, 8.968], [10.009, 1.404, 11.72], [6.526, 1.433, 5.925], [1.706, 7.723, 14.152], [8.234, 2.994, 7.678], [7.871, 10.36, 10.746], [9.153, 5.465, 6.948], [6.691, 8.314, 14.324], [8.541, 3.878, 12.407], [6.089, 9.77, 7.159], [8.955, 1.054, 10.519], [5.64, 1.018, 12.75], [8.081, 5.749, 9.267], [10.28, 9.061, 11.192], [4.595, 4.48, 14.037], [5.876, 3.805, 6.539], [8.852, 3.038, 18.296], [0.101, 7.539, 11.608], [5.925, 5.287, 11.309], [1.567, 3.647, 11.028], [10.291, 7.312, 8.261], [7.688, 7.738, 7.736], [4.943, 3.433, 7.85], [0.818, 2.094, 16.633], [8.811, 6.591, 8.069], [9.366, 3.856, 6.796], [3.839, 0.305, 6.494], [3.849, 8.406, 11.115], [5.399, 0.698, 6.891], [6.337, 9.311, 15.6], [9.474, 5.202, 12.645], [6.463, 6.904, 15.06], [2.973, 8.51, 13.524], [0.297, 6.066, 12.227], [4.852, 4.193, 15.708], [5.242, 8.067, 8.949], [7.92, 3.8, 10.871], [0.777, 2.307, 11.431], [3.756, 8.474, 9.52], [8.5, 3.417, 5.406], [6.584, 8.789, 8.326], [9.116, 3.104, 15.775], [0.982, 5.141, 11.133], [1.533, 9.385, 7.346], [3.312, 3.668, 7.639], [7.314, 9.8, 9.375], [9.177, 2.407, 12.73], [0.505, 9.265, 9.738], [5.182, 1.82, 8.081], [9.502, 8.997, 14.799], [7.301, 4.106, 13.427], [6.122, 0.42, 15.836], [1.046, 8.33, 8.524], [0.113, 10.418, 12.088], [7.948, 9.706, 22.883], [4.45, 0.642, 24.41], [6.183, 4.074, 18.659], [1.101, 0.094, 18.931], [8.76, 8.304, 18.64], [2.74, 1.239, 16.307], [7.777, 6.811, 20.819], [2.822, 4.201, 18.796], [9.546, 3.027, 20.243], [9.695, 5.574, 22.601], [0.944, 4.455, 22.887], [2.698, 0.318, 22.598], [2.696, 5.566, 22.592], [9.557, 0.086, 15.201], [9.698, 0.324, 22.59], [5.969, 6.825, 18.478], [1.206, 5.59, 18.96], [6.198, 7.042, 23.983], [0.946, 0.64, 24.411], [1.12, 6.88, 20.571], [4.57, 0.201, 19.1], [0.943, 3.082, 24.361], [2.942, 6.739, 18.595], [1.156, 3.855, 14.48], [4.443, 3.084, 24.365], [4.564, 5.38, 19.055], [2.696, 3.04, 22.405], [9.692, 5.918, 19.184], [6.289, 2.834, 20.319], [7.945, 5.894, 24.417], [2.851, 9.339, 18.855], [7.457, 0.906, 16.677], [0.91, 4.182, 20.598], [0.835, 1.734, 20.038], [9.696, 8.297, 22.404], [6.197, 8.295, 22.4], [6.264, 7.95, 20.291], [9.698, 7.044, 23.989], [4.447, 5.893, 24.406], [4.501, 9.429, 20.753], [9.698, 3.048, 22.403], [7.918, 4.055, 20.803], [2.698, 7.039, 23.98], [2.697, 8.292, 22.396], [9.698, 1.79, 23.985], [6.199, 0.323, 22.593], [6.198, 1.788, 23.988], [2.657, 2.793, 20.212], [8.237, 1.512, 20.431], [7.948, 0.641, 24.411], [0.947, 9.706, 22.882], [2.697, 1.789, 23.989], [9.507, 7.57, 20.443], [4.549, 4.151, 20.711], [7.946, 8.336, 24.356], [2.808, 7.983, 20.37], [4.446, 8.334, 24.354], [7.949, 3.082, 24.358], [4.446, 4.451, 22.886], [6.198, 5.57, 22.595], [7.947, 4.458, 22.888], [6.272, 1.331, 18.962], [6.176, 9.386, 18.753], [0.475, 5.037, 17.052], [0.949, 8.334, 24.355], [4.448, 9.705, 22.882], [1.798, 10.006, 16.75], [7.867, 10.525, 19.085], [0.949, 5.893, 24.412], [8.064, 5.64, 17.053], [6.192, 3.044, 22.407], [0.906, 9.486, 20.578], [2.351, 8.19, 17.189], [4.512, 6.814, 20.572], [0.722, 7.563, 17.948], [4.207, 8.234, 16.74], [7.946, 9.395, 20.75], [5.742, 4.176, 12.679], [2.743, 3.222, 13.908], [6.256, 3.504, 16.007], [6.796, 0.376, 11.825], [1.353, 6.326, 13.419], [4.656, 5.499, 16.665], [3.537, 3.233, 15.856], [2.044, 7.312, 15.648], [0.289, 3.693, 16.004], [0.399, 8.675, 14.074], [9.314, 7.996, 16.028], [4.728, 0.632, 16.67], [2.591, 1.51, 14.299], [9.303, 1.307, 16.485], [8.19, 8.715, 13.857], [7.584, 3.975, 17.297], [9.389, 6.977, 17.544], [9.716, 0.344, 18.093], [5.592, 7.192, 16.709]]}, "run_times": ["melt and quench of 2 cells with the learned potential PET-MAD, 64 runs (168 atoms): 2,078 to 5,121 s each on 4 vCPUs (AMD EPYC, Intel Xeon).", "r²SCAN relaxation, 128 runs (168 atoms): 101 to 669 s each on 16 vCPUs (AMD EPYC, Intel Xeon).", "HSE06 single point, 4 runs (168 atoms): 376 to 597 s each on 16 vCPUs (AMD EPYC)."]}